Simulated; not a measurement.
{"formula": "TlNiIrCl6", "space_group": "P312", "property": "magnetic ground state among collinear orders", "method": {"name": "r²SCAN+U+rVV10 (U = 2.4 eV on Ni)", "program": "dft", "known_error": "On oxides and halides with a U in our tests, it told rightly whether a magnet has a net moment or is an antiferromagnet in 158 of 184, missed measured ordered moments by 0.3 μB on average, and gave an order to 10 of 11 that really have none. Its competing phases and elements may have used any of our builds. Put on one zero, their energies agreed within 0.13 meV per atom in nine of ten, but about one magnetic run in fifty ended in another state."}, "notes": ["The moments are spins alone, and a site's is that within a sphere whose radius is about 0.4 of its atom's shortest bond.", "The values with spin–orbit coupling rest on a further run, with no atom moved and the spins started along c. All the others leave it out.", "In our tests on five chlorides and bromides, the gap in r²SCAN with a U was up to 1.5 eV too narrow.", "With spin–orbit coupling a gap in r²SCAN+U+rVV10 is usually too narrow, so it needn't be nearer the real one than the gap without.", "The nearest spins form triangles, whose three spins can't all be opposed. So a non-collinear order, which this search leaves out, may be lower."], "caution": "Some of these results are doubtful; see the notes after them.", "structure": {"cell": {"a": 6.133, "c": 7.134}, "sites": [["Tl", "1a", 0, 0, 0], ["Ni", "1d", "1/3", "2/3", 0.5], ["Ir", "1f", "2/3", "1/3", 0.5], ["Cl", "6l", 0.3639, 0.0071, 0.6871]], "relaxed_in": "r²SCAN+U+rVV10 (U = 2.4 eV on Ni)", "starting_structure": "a calculated one from the Alexandria database"}, "values": {"magnetic_order": "antiferromagnetic", "kind_of_order_is_decided_in_this_method": false, "net_moment_μB_per_formula_unit": 0.0, "site_moments_μB": {"Ni": [1.67, -1.67], "Cl": [0.04, -0.04]}, "with_spin_orbit": {"sizes_of_spin_moments_μB": {"Ni": 1.67}}, "without_it_on_the_same_k_points": {"sizes_of_spin_moments_μB": {"Ni": 1.67}}, "list_of_orders": [{"order": "the ground state's order (spins opposed in 2/3 of the Ni–Ni pairs at 6.13 Å and all at 7.13 Å)", "energy_meV_per_magnetic_atom": -0.4}, {"order": "spins opposed in none of the Ni–Ni pairs at 6.13 Å and all at 7.13 Å", "energy_meV_per_magnetic_atom": -0.4}, {"order": "spins opposed in 2/3 of the Ni–Ni pairs at 6.13 Å and none at 7.13 Å", "energy_meV_per_magnetic_atom": -0.2}, {"order": "parallel spins", "energy_meV_per_magnetic_atom": 0}]}, "ground_state": {"method": "r²SCAN+U+rVV10", "program": "dft", "energy_above_hull_meV_per_atom": 38}, "notes_on_the_results": {"notes": ["By their coarse meshes of k-points, the list's energies can be several meV off.", "The lowest orders that were compared lie within 1 meV per magnetic atom of each other, so in this method the crystal would order only below about 10 K, if at all, unless other pairs of spins couple more strongly.", "The magnetic order is undecided, since the lowest states are too close to rank with confidence. One of them has a net moment of 2.0 μB per formula unit, and the values are for another. Spins are opposed in 2/3 of the Ni–Ni pairs at 6.13 Å and in all at 7.13 Å. The spins form alternating (101) layers, 4.3 Å apart. With its spins parallel, the net moment is 2.00 μB per formula unit, which counts the spin outside the spheres too.", "This is the lowest state found from five collinear starts. The list's distances and energies, per Ni, are from rougher runs with fewer k-points, on the structure relaxed from parallel spins. With the full k-points, and relaxed only where that promised a gain, this state lies 0.4 meV per Ni below parallel spins. Relaxing this order promised next to no gain, so its structure is the one to which the parallel start relaxed. The gap depends on the order: in r²SCAN+U+rVV10 and on the same k-points, another state, with a net moment of 2.0 μB per formula unit, has a gap that is 0.08 eV narrower. The list leaves out the state without moments, which lies at +2247."]}}